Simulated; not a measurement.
{"formula": "AlSnO3", "space_group": "P-31m", "property": "spin–orbit splittings at the band edges", "method": {"name": "r²SCAN with spin–orbit coupling", "program": "dft", "known_error": "In our tests on 11 semiconductors with no atom heavier than tellurium, r²SCAN's split-off energies were typically 5% under the measured ones (in Carrier and Wei, arXiv:cond-mat/0403409), while its gaps are usually too narrow, and its spin splittings have had only one test against measurement (Sakano et al., arXiv:1205.3005)."}, "notes": ["The bands, and so the gap, were made self-consistent with spin–orbit coupling, with no atom moved.", "The crystal has an inversion, which with time reversal keeps every level twofold, so no band's spins are split.", "The remaining notes are on the crystal's structure and ground state.", "The gap in r²SCAN is typically 20 to 30% too narrow, by our tests."], "structure": {"cell": {"a": 4.969, "c": 6.459}, "sites": [["Al", "2c", "1/3", "2/3", 0], ["Sn", "2e", 0, 0, 0.2839], ["O", "6k", 0.3636, 0, 0.161]], "relaxed_in": "r²SCAN", "starting_structure": "a calculated one from the Alexandria database"}, "values": {"r²SCAN_gap_without_the_coupling_eV": 2.64, "r²SCAN_gap_with_the_coupling_eV": 2.64, "valence_top_at": "A", "conduction_bottom_at": "A", "valence_spin_splitting_meV": 0, "valence_spin_splitting_coefficient_α_eV_Å": 0, "conduction_spin_splitting_meV": 0, "conduction_spin_splitting_coefficient_α_eV_Å": 0}, "ground_state": {"method": "r²SCAN", "program": "dft", "energy_above_hull_meV_per_atom": 122, "magnetic_order": "none"}, "notes_on_the_results": {"notes": ["Without the coupling, neither edge is a threefold level that lies clear of the other bands, so no split-off energy is given."]}, "run_times": {"this_property": ["r²SCAN+SOC single point with band energies (10 atoms, 81 k-points, with a search for the band edges over many further k-points): 8 s on 16 vCPUs (AMD EPYC)."]}}